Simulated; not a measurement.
{"material": "amorphous Si₅₁Al₂₇B₂₂ oxynitride with 5% N", "family": "silicate glasses and oxynitrides", "design": {"base": "Si", "second": "B", "second_percent": 22, "third": "Al", "third_percent": 27, "fourth": null, "fourth_percent": 0, "nitrogen": 5}, "nominal_atomic_percent": {"Al": 9.96, "B": 8.11, "N": 3.16, "O": 59.97, "Si": 18.8}, "method": "One cell of this glass, which learned potentials quenched from the melt and DFT then relaxed. One cell's values scatter about the glass's. Springs kept the hot anions from pairing. So fast a quench leaves more disorder than a real glass has, and the composition may really crystallise or unmix. VASP then calculated the cells in r²SCAN+rVV10 at one k-point, without spin. A cell counts as relaxed if no force is over 0.15 eV/Å. A learned potential proposes how the ions follow a strain or a field, and directions in which it slides are pinned. That can leave one cell's modulus a fifth too high. The moduli are Voigt's averages, an upper bound. Neighbours are counted within 1.32 times the cation's usual distance to its three nearest anions, and their means are over the cations. The mean bond length averages each kind of bond's median. The formation energy is from the elements' crystals and molecules, whose runs had their own cutoff and k-meshes, with no correction. The electrons' responses are plain r²SCAN's. The spectrum is of independent electrons on a finer mesh, with the empty bands raised by HSE06's shift. Tauc's line is fitted where α is 30,000 to 200,000 per cm, and no gap is given where it ends well below the cells' lowest transitions. The index is at 633 nm, from ε∞ in a finite field, with that spectrum's dispersion.", "check_against_measurements": {"summary": "Against measurements on dense films and bulk glasses of oxides and oxynitrides, this method's mean error, and its root-mean-square error in a change, were: density 1% low and 5% (45 cases); Young's modulus 18% low and 21% (29 cases); index 1% high and 3% (34 cases); dielectric constant κ 3% low and 37% (76 cases); Tauc gap 13% low and 23% (31 cases, and 1 with no value). Over amorphous materials of all sorts, they were 1% high and 2% for 50 bond lengths, and 1% high and 13% for 53 coordination numbers. No formation energy or thermal conductivity was compared.", "properties": {"density": {"bar": "met", "least_change_taken_as_resolved": "12%"}, "Young's modulus": {"bar": "missed, with an error in a change of 21% (23% among films), against a bar of 11% and 64% for predicting no change", "least_change_taken_as_resolved": "26%"}, "refractive index": {"bar": "missed, with an error in a change of 4.1% among films, against a bar of 3.5% and 19% for predicting no change", "least_change_taken_as_resolved": "7%"}, "dielectric constant κ": {"bar": "missed, with an error in a change of 37% (45% among films), against a bar of 15% and 90% for predicting no change", "least_change_taken_as_resolved": "57%"}, "Tauc gap": {"bar": "missed, with an error in a change of 23%, against a bar of 9% and 39% for predicting no change", "least_change_taken_as_resolved": "26%"}, "mean bond length": {"bar": "missed, with an error in a change of 2.7% among films, against a bar of 2% and 22% for predicting no change", "least_change_taken_as_resolved": "4%"}, "mean coordination number": {"bar": "missed, with an error in a change of 13% (15% among films), against a bar of 10% and 69% for predicting no change", "least_change_taken_as_resolved": "17%"}}}, "atoms_in_the_cell": {"Al": 10, "B": 9, "N": 3, "O": 62, "Si": 19}, "density_g_per_cm3": 2.357, "youngs_modulus_gpa": 87.906, "mean_coordination": 3.895, "mean_bond_length_angstrom": 1.625, "formation_energy_ev_per_atom": -2.794, "static_dielectric_constant": 4.669, "refractive_index": 1.531, "tauc_gap_ev": 6.331, "bulk_modulus_gpa": 63.132, "shear_modulus_gpa": 34.665, "electronic_dielectric_constant": 2.315, "hse06_gap_between_levels_at_gamma_ev": 5.846, "failures": [], "structure_from_the_learned_potential": {"cubic_cell_side_angstrom": 11.108, "positions_angstrom": {"Al": [[11.032, 8.095, 5.287], [9.132, 9.365, 7.359], [5.267, 2.976, 4.296], [4.353, 7.245, 1.65], [2.385, 9.961, 1.929], [1.642, 5.79, 5.0], [5.009, 1.668, 7.131], [0.778, 2.917, 6.606], [7.955, 1.139, 7.864], [10.657, 0.201, 6.176]], "B": [[10.716, 4.169, 4.29], [0.83, 5.356, 2.371], [1.82, 8.802, 8.111], [9.449, 11.026, 9.753], [10.533, 9.254, 3.007], [8.167, 1.869, 10.607], [1.186, 6.469, 9.152], [0.7, 2.951, 1.121], [10.32, 6.878, 0.883]], "N": [[8.355, 0.828, 9.648], [1.626, 7.705, 8.693], [10.002, 8.175, 3.792]], "O": [[5.103, 6.235, 2.826], [3.204, 3.665, 10.307], [9.215, 2.252, 0.302], [1.016, 1.063, 6.7], [10.35, 0.937, 4.668], [8.454, 7.097, 9.88], [1.816, 5.906, 10.243], [8.239, 6.025, 4.001], [0.163, 5.799, 8.518], [6.496, 0.655, 6.807], [4.964, 2.364, 8.708], [4.193, 4.806, 8.028], [9.481, 3.778, 4.652], [3.619, 10.576, 2.936], [2.012, 9.903, 7.482], [5.697, 3.911, 1.486], [0.802, 9.153, 2.597], [1.949, 5.821, 3.162], [6.981, 2.521, 10.782], [1.342, 4.267, 1.229], [9.215, 9.623, 9.327], [9.298, 0.128, 7.28], [0.714, 4.004, 5.118], [0.526, 6.676, 1.732], [5.318, 1.337, 3.836], [6.17, 10.467, 2.227], [1.849, 10.797, 0.537], [5.592, 4.591, 10.083], [6.785, 3.807, 4.336], [8.584, 1.452, 2.734], [10.38, 8.167, 0.185], [10.887, 4.907, 3.142], [7.505, 9.354, 6.68], [10.295, 5.726, 0.031], [7.989, 10.934, 4.671], [9.881, 10.393, 2.715], [4.668, 3.089, 6.019], [1.543, 7.709, 4.487], [5.539, 10.103, 4.833], [0.196, 6.446, 5.971], [2.835, 8.126, 1.983], [7.377, 8.28, 2.858], [4.014, 3.814, 3.385], [9.16, 6.85, 1.69], [10.728, 9.566, 6.179], [3.648, 0.643, 7.033], [1.928, 0.76, 9.203], [9.628, 7.699, 7.383], [9.209, 5.166, 6.953], [8.962, 4.379, 9.338], [10.909, 2.633, 2.073], [7.912, 2.822, 7.495], [10.506, 2.991, 7.599], [7.666, 5.136, 0.268], [2.332, 3.299, 7.168], [7.86, 9.229, 0.414], [3.615, 5.533, 1.055], [10.706, 0.132, 10.241], [1.097, 2.169, 0.118], [3.126, 5.407, 5.733], [5.444, 8.319, 0.936], [8.513, 3.937, 2.314]], "Si": [[2.231, 0.419, 7.655], [6.723, 9.07, 1.591], [8.862, 5.582, 10.405], [4.639, 4.794, 2.319], [8.159, 4.409, 3.845], [9.172, 0.359, 3.736], [9.129, 3.798, 7.831], [6.848, 10.448, 5.725], [8.955, 8.483, 10.57], [5.131, 10.916, 3.43], [10.304, 6.283, 7.291], [6.55, 4.016, 0.123], [1.515, 7.558, 2.834], [9.271, 2.603, 1.865], [4.492, 3.785, 9.251], [1.102, 0.642, 10.599], [2.501, 4.821, 0.046], [8.66, 7.324, 3.129], [3.56, 4.204, 6.674]]}}, "structure_relaxed_by_dft": {"cubic_cell_side_angstrom": 11.087, "positions_angstrom": {"Al": [[10.922, 8.019, 5.415], [9.155, 9.381, 7.298], [5.251, 2.964, 4.289], [4.321, 7.246, 1.658], [2.352, 9.941, 1.953], [1.662, 5.769, 4.997], [5.002, 1.661, 7.115], [0.793, 2.923, 6.577], [7.911, 1.12, 7.853], [10.637, 0.255, 6.144]], "B": [[10.709, 4.148, 4.27], [0.838, 5.352, 2.369], [1.835, 8.771, 8.088], [9.445, 11.006, 9.706], [10.501, 9.229, 3.075], [8.167, 1.859, 10.589], [1.154, 6.456, 9.136], [0.706, 2.94, 1.14], [10.32, 6.871, 0.893]], "N": [[8.329, 0.807, 9.629], [1.646, 7.641, 8.61], [9.97, 8.147, 3.85]], "O": [[5.046, 6.249, 2.863], [3.203, 3.662, 10.293], [9.233, 2.239, 0.287], [1.014, 1.087, 6.698], [10.32, 0.984, 4.634], [8.521, 7.06, 9.773], [1.775, 5.882, 10.226], [8.193, 6.018, 3.986], [0.062, 5.829, 8.556], [6.468, 0.629, 6.794], [4.964, 2.347, 8.697], [4.215, 4.797, 8.022], [9.462, 3.792, 4.652], [3.604, 10.563, 2.936], [1.994, 9.903, 7.503], [5.7, 3.945, 1.511], [0.798, 9.152, 2.672], [1.956, 5.814, 3.171], [6.992, 2.526, 10.808], [1.349, 4.257, 1.239], [9.231, 9.586, 9.249], [9.28, 0.166, 7.255], [0.748, 3.928, 5.059], [0.539, 6.682, 1.736], [5.321, 1.325, 3.834], [6.155, 10.449, 2.19], [1.824, 10.762, 0.548], [5.595, 4.577, 10.076], [6.769, 3.789, 4.323], [8.542, 1.441, 2.698], [10.391, 8.142, 0.147], [10.866, 4.904, 3.13], [7.513, 9.329, 6.663], [10.279, 5.687, 0.072], [7.965, 10.93, 4.666], [9.834, 10.348, 2.731], [4.664, 3.078, 6.011], [1.495, 7.663, 4.55], [5.532, 10.057, 4.804], [0.207, 6.285, 5.964], [2.817, 8.123, 2.021], [7.36, 8.282, 2.841], [3.991, 3.791, 3.376], [9.163, 6.888, 1.699], [10.741, 9.618, 6.141], [3.633, 0.652, 7.0], [1.938, 0.788, 9.192], [9.713, 7.71, 7.082], [9.073, 5.188, 6.992], [8.943, 4.313, 9.351], [10.893, 2.618, 2.091], [7.858, 2.8, 7.492], [10.473, 3.039, 7.53], [7.653, 5.176, 0.264], [2.325, 3.331, 7.178], [7.851, 9.176, 0.363], [3.602, 5.54, 1.052], [10.697, 0.128, 10.193], [1.092, 2.167, 0.125], [3.159, 5.397, 5.708], [5.438, 8.276, 0.917], [8.502, 3.932, 2.298]], "Si": [[2.225, 0.43, 7.646], [6.713, 9.047, 1.557], [8.872, 5.552, 10.377], [4.616, 4.804, 2.335], [8.14, 4.404, 3.832], [9.141, 0.372, 3.718], [9.072, 3.783, 7.82], [6.829, 10.415, 5.708], [8.968, 8.456, 10.503], [5.126, 10.888, 3.408], [10.264, 6.22, 7.252], [6.555, 4.027, 0.148], [1.499, 7.553, 2.891], [9.259, 2.593, 1.85], [4.495, 3.772, 9.244], [1.105, 0.646, 10.584], [2.49, 4.818, 0.046], [8.639, 7.326, 3.141], [3.574, 4.207, 6.667]]}}, "run_times": ["melt and quench on the learned potential PET-MAD-S 1.6 (with VASP's single points, to correct its pressure), 6 runs (98 to 103 atoms): 8,954 to 9,392 s each on 4 vCPUs (AMD EPYC).", "r²SCAN+rVV10 relaxation in VASP, 6 runs (98 to 103 atoms): 364 to 804 s each on 16 vCPUs (AMD EPYC).", "r²SCAN response to a field in VASP, 4 runs (98 to 103 atoms): 1,170 to 1,568 s each on 16 vCPUs (AMD EPYC).", "r²SCAN response to a field in VASP (again, by damped steps, as the Born charges had missed their sum rule), 2 runs (98 to 103 atoms): 1,223 to 2,519 s each on 16 vCPUs (AMD EPYC).", "r²SCAN+rVV10 force constants in VASP, 4 runs (98 to 103 atoms): 471 to 1,087 s each on 16 vCPUs (AMD EPYC).", "r²SCAN+rVV10 elastic constants in VASP, 6 runs (98 to 103 atoms): 653 to 1,033 s each on 16 vCPUs (AMD EPYC, Intel Xeon).", "HSE06 levels in VASP, 4 runs (98 to 103 atoms): 105 to 154 s each on 16 vCPUs (AMD EPYC).", "r²SCAN optical spectrum in VASP, 4 runs (98 to 103 atoms): 371 to 599 s each on 16 vCPUs (AMD EPYC)."]}